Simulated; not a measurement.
{"material": "amorphous Sb₃₂Ag₅Se₆₃", "nominal_atomic_percent": {"Ag": 5.0, "Sb": 32.0, "Se": 63.0}, "how_its_cells_were_made": "The learned potential PET-MAD-S 1.6 cooled 6 melts of about 100 atoms (starting temperature 1100 to 1300 K) at 8.7 to 9.9 K/ps, under 1 GPa and with its pressure corrected to DFT's, to 45% of their starting temperature, and then to 300 K in a few ps. VASP, in r²SCAN+rVV10 without spin, then relaxed each glass's atoms and volume at 0 K. The melts were cooled under a load, which was chosen to bring six trial glasses near their measured densities. So fast a quench leaves more disorder than a real glass has, and the composition may really crystallise or unmix.", "cell": "Number 5 of 6. One cell's values scatter about the glass's.", "atoms_in_the_cell": {"Ag": 5, "Sb": 31, "Se": 61}, "structure": {"method": "A learned potential's quench, last relaxed in r²SCAN+rVV10 by our DFT code.", "cubic_cell_side_angstrom": 14.318, "positions_angstrom": {"Ag": [[3.69, 0.42, 1.92], [7.4, 7.57, 1.07], [4.35, 7.03, 11.99], [11.34, 13.76, 13.17], [7.88, 7.51, 10.93]], "Sb": [[14.2, 12.05, 5.78], [4.17, 9.11, 7.93], [10.81, 13.27, 6.59], [8.12, 11.79, 14.23], [3.41, 4.17, 7.31], [11.21, 9.07, 5.21], [2.19, 3.34, 14.2], [0.43, 7.79, 4.29], [10.94, 12.89, 2.51], [3.24, 4.32, 3.36], [1.85, 3.34, 10.42], [7.28, 0.91, 11.71], [0.51, 6.99, 10.5], [12.2, 4.95, 5.69], [6.36, 6.78, 5.52], [7.47, 11.86, 9.87], [13.1, 10.2, 8.6], [0.74, 1.45, 6.08], [7.83, 11.25, 5.13], [0.45, 11.84, 1.38], [4.1, 11.52, 13.85], [14.24, 8.26, 0.19], [12.41, 1.32, 9.11], [9.88, 3.84, 1.97], [3.48, 12.84, 5.99], [9.0, 2.86, 5.81], [4.78, 9.95, 3.12], [6.65, 4.27, 9.65], [9.92, 8.01, 12.88], [11.26, 5.31, 9.89], [6.39, 3.96, 14.21]], "Se": [[9.12, 1.82, 3.45], [6.07, 13.32, 14.11], [9.46, 10.82, 3.07], [5.3, 2.53, 12.26], [13.09, 0.46, 11.59], [3.2, 12.2, 1.88], [0.57, 14.11, 0.03], [8.39, 13.75, 5.83], [11.97, 9.62, 12.33], [11.94, 2.1, 1.84], [5.37, 9.47, 0.63], [10.46, 10.79, 7.28], [3.93, 2.41, 9.21], [1.0, 5.17, 4.94], [0.39, 13.93, 4.09], [3.22, 2.23, 5.45], [4.26, 9.45, 10.62], [11.31, 5.87, 12.41], [9.71, 5.27, 5.02], [5.95, 12.25, 3.65], [11.28, 2.9, 10.8], [1.63, 13.85, 7.68], [10.01, 7.75, 1.03], [9.17, 12.25, 11.82], [13.01, 10.52, 3.96], [5.99, 1.62, 1.67], [5.69, 13.65, 10.37], [2.1, 10.71, 5.49], [1.06, 10.43, 13.64], [7.04, 8.62, 3.66], [12.91, 8.13, 7.06], [5.9, 3.21, 3.39], [2.86, 5.83, 10.06], [12.82, 2.71, 14.06], [1.14, 9.35, 9.76], [14.19, 4.61, 14.06], [2.06, 13.57, 10.92], [11.68, 8.7, 10.15], [3.85, 6.85, 5.2], [6.58, 6.36, 13.09], [2.62, 14.21, 13.3], [1.59, 7.05, 12.89], [12.4, 6.98, 3.62], [5.1, 11.55, 7.57], [10.52, 13.83, 9.07], [1.72, 7.92, 2.06], [11.44, 2.35, 6.5], [1.86, 2.32, 2.24], [0.41, 3.57, 8.36], [13.7, 3.75, 3.87], [7.98, 2.13, 9.45], [14.27, 12.74, 11.2], [6.05, 4.2, 7.06], [6.57, 8.16, 7.76], [6.53, 9.78, 11.29], [8.87, 3.21, 13.92], [12.11, 11.72, 0.51], [7.08, 5.06, 2.47], [3.82, 5.15, 0.76], [8.78, 5.92, 9.11], [9.34, 13.97, 0.68]]}}, "density": {"method": "The volume that VASP's r²SCAN+rVV10 gave after the learned potential's quench.", "known_error": "It was about 4% under the measured density in 32 chalcogenide glasses and films.", "g_per_cm3": 5.17}, "thermal_conductivity": {"method": "Calculated by the harmonic theory of Allen and Feldman, in r²SCAN+rVV10 without spin, by our plane-wave PAW DFT code. That relaxed the cell's atoms again at its volume, to 0.003 eV/Å, and found its force constants by perturbation theory, at 420 eV and Γ. They were interpolated to 4×4×4 wavevectors. The long-ranged forces of the Born charges are left out in this cell, where the filled and empty levels at that k-point, which may be a defect's, lie within 0.5 eV, and the levels there are smeared by 0.05 eV. A mode's diffusivity sums its couplings to the others by the heat flux, and we gave that sum's delta function a Gaussian's standard deviation of 0.33 meV, which is four spacings of the lower half of the modes. The modes have Bose–Einstein statistics, and the structure is frozen at every temperature. Anharmonicity, the long free paths of sound waves, any electrons' heat and a film's interfaces are left out.", "known_error": "It usually reads low, and it failed its check on changes. For about 35 chalcogenide glasses and films at room temperature, it gave a median of about 0.75 of the measured value, and 0.6 to 1.15 for eight in ten. Most bulk selenides read about 0.7, as did Ge₂Sb₂Te₅, the best-measured film, while one laboratory's films and two Te-rich glasses mostly read high. It followed the changes among bulk Ge–Ga–Se glasses, but among like tellurides it did worse than assuming none. Other temperatures are unchecked, and many such glasses soften or crystallise below 600 K.", "cautions": ["Some of these results are doubtful; see the notes after them."], "at_300_k_w_per_m_k": 0.168, "along_x_y_and_z_at_300_k_w_per_m_k": [0.173, 0.17, 0.162], "by_temperature_w_per_m_k": {"100 K": 0.154, "150 K": 0.162, "200 K": 0.166, "250 K": 0.167, "300 K": 0.168, "400 K": 0.169, "500 K": 0.169, "600 K": 0.17}, "notes_on_the_results": {"cautions": ["In this cell, some interpolated modes away from Γ are imaginary, and are left out."]}}, "run_times": ["r²SCAN+rVV10 relaxation, perturbation theory and Allen–Feldman sums in our DFT code (97 atoms): 3,673 s on 16 vCPUs (AMD EPYC)."]}